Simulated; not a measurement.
{"formula": "Ca4PdO6", "space_group": "R-3c", "property": "band gap", "method": {"name": "HSE06, without phonons or spin–orbit coupling, but for the values that name the coupling", "program": "dft", "known_error": "We have no test on such crystals, and in our tests on nine compounds of Pd, Pt or Ir without moments, none an oxide, fluoride or chloride, HSE06 missed the measured gap by 0.3 eV on average, either way."}, "notes": ["If this gap lies between the filled and the empty d levels of Pd, excitations within that shell can absorb light far below it."], "values": {"band_gap_eV": 3.59, "gap_type": "direct", "valence_top_at": "Γ", "conduction_bottom_at": "Γ", "least_direct_gap_eV": 3.59, "band_gap_with_spin_orbit_eV": 3.58}, "structure": {"cell": {"a": 9.279, "c": 11.184}, "sites": [["Ca", "6a", 0, 0, 0.25], ["Ca", "18e", 0.3663, 0, 0.25], ["Pd", "6b", 0, 0, 0], ["O", "36f", 0.033, 0.1917, 0.3956]], "relaxed_in": "r²SCAN", "starting_structure": "a calculated one from the Materials Project"}, "ground_state": {"method": "r²SCAN", "program": "dft", "energy_above_hull_meV_per_atom": 0, "band_gap_eV": 2.25, "magnetic_order": "none"}, "notes_on_the_results": {"notes": ["The gap with spin–orbit coupling is HSE06's, less the 0.01 eV that the coupling takes from the gap in r²SCAN on this structure."]}, "run_times": {"this_property": ["HSE06 single point with band energies (22 atoms, 32 k-points, bands at 2 k-points): 35 s on 16 vCPUs (AMD EPYC).", "r²SCAN+SOC single point with band energies (22 atoms, 32 k-points, with a search for the band edges): 2.7 min on 16 vCPUs (AMD EPYC).", "Together these used 53 vCPU-minutes.", "Of these, the runs added for a study of the band edges with spin–orbit coupling used 44 vCPU-minutes."]}}